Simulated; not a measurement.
{"formula": "BiHgBr5", "space_group": "C2/c", "property": "Bader charges", "method": {"name": "r²SCAN+rVV10, with Bader's analysis of the density", "program": "our DFT code", "known_error": "In our tests on over 100 crystals, our DFT code's and VASP's mean charges of an element differed by 0.01 e in the median, and by about 0.3 e at most, in perchlorates, where our DFT code's match a calculation with all the electrons."}, "notes": ["Sites are numbered by element in the order of the structure's list, and are given only where an element's atoms differ by 0.05 e or more.", "A Bader charge is not an oxidation state: in a salt it's usually smaller, and in an alloy it also counts how the atoms share the space.", "Our own script averages the atoms' charges, and gives any maximum of the density on a bond between two like atoms of a non-metal or metalloid to those atoms.", "The values leave out spin–orbit coupling.", "The remaining notes are on the crystal's structure and ground state.", "Without spin–orbit coupling, the gap in r²SCAN+rVV10 of a compound of Pb, Bi or Po can be far wider than the real one, as it is in PbTe and Bi₂Te₃.", "With spin–orbit coupling a gap in r²SCAN+rVV10 is usually too narrow, so it needn't be nearer the real one than the gap without."], "caution": "The crystal's structure or ground state is in some doubt; see the notes after the results.", "values": {"mean_charges_e": {"Bi": 1.53, "Hg": 0.73, "Br": -0.45}, "charges_of_unlike_sites_e": {"Br1": -0.54, "Br2": -0.49, "Br3": -0.37}, "mean_basin_volumes_Å3": {"Bi": 22.1, "Hg": 26.1, "Br": 38.0}}, "structure": {"cell": {"a": 10.721, "b": 9.261, "c": 10.906, "beta": 117.15}, "sites": [["Bi", "4c", 0.25, 0.25, 0], ["Hg", "4e", 0, 0.1172, 0.25], ["Br", "4e", 0, 0.6971, 0.25], ["Br", "8f", 0.1094, 0.3369, 0.1531], ["Br", "8f", 0.1801, 0.0524, 0.4961]], "relaxed_in": "r²SCAN+rVV10", "starting_structure": "a calculated one from the Alexandria database"}, "ground_state": {"method": "r²SCAN+rVV10", "program": "our DFT code", "energy_above_hull_meV_per_atom": 72, "magnetic_order": "none"}, "notes_on_the_results": {"notes": ["The remaining notes are on the crystal's structure and ground state.", "The crystal's relaxation moved far from the starting structure."]}, "run_times": {"this_property": ["Our DFT code, r²SCAN+rVV10 single point with Bader charges (14 atoms, 98 k-points): 20 s on 16 vCPUs (Intel Xeon)."]}}